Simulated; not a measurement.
{"material": "amorphous As₄₂Se₃₅Te₂₃", "nominal_atomic_percent": {"As": 42.0, "Se": 35.0, "Te": 23.0}, "how_its_cells_were_made": "A learned potential (a NEP) cooled 6 melts of about 100 atoms (starting temperature 1200 K) at 0.7 K/ps, under 0.3 GPa, and another, PET-MAD, annealed them. VASP, in r²SCAN+rVV10 without spin, then relaxed each glass's atoms and volume at 0 K. The melts were cooled under a load, which was chosen to bring six trial glasses near their measured densities. So fast a quench leaves more disorder than a real glass has, and the composition may really crystallise or unmix.", "cell": "Number 1 of 6. One cell's values scatter about the glass's.", "atoms_in_the_cell": {"As": 42, "Se": 35, "Te": 23}, "structure": {"method": "A learned potential's quench, last relaxed in r²SCAN+rVV10 by our DFT code.", "cubic_cell_side_angstrom": 14.485, "positions_angstrom": {"As": [[11.3, 12.39, 11.62], [2.64, 4.21, 2.84], [5.95, 2.89, 11.62], [11.85, 7.78, 13.39], [1.93, 5.22, 13.91], [4.53, 9.15, 6.39], [10.99, 3.37, 4.98], [7.78, 5.58, 9.19], [10.1, 5.56, 1.51], [0.05, 12.45, 6.91], [10.91, 8.32, 3.67], [14.2, 1.39, 8.93], [5.14, 10.61, 12.65], [7.44, 12.09, 0.43], [5.11, 0.83, 4.43], [13.0, 11.38, 4.11], [11.68, 13.55, 7.85], [8.07, 10.86, 10.89], [6.29, 7.37, 6.59], [2.13, 10.76, 11.05], [10.61, 10.77, 3.96], [12.95, 11.49, 8.57], [2.31, 12.54, 12.82], [2.62, 7.28, 2.29], [7.95, 5.23, 3.78], [13.1, 6.04, 6.04], [6.31, 2.21, 9.24], [2.42, 3.21, 11.25], [7.97, 2.48, 6.04], [4.12, 1.29, 8.59], [8.36, 14.37, 11.83], [0.72, 5.88, 7.44], [4.42, 5.34, 14.35], [10.8, 11.52, 1.58], [1.54, 1.63, 0.08], [13.31, 6.41, 10.12], [8.32, 2.34, 12.12], [0.88, 9.13, 5.13], [0.03, 13.59, 12.4], [9.25, 10.98, 7.24], [10.08, 7.06, 11.72], [10.81, 13.92, 2.37]], "Se": [[8.16, 8.37, 5.43], [6.08, 4.28, 8.07], [14.28, 0.02, 0.18], [12.49, 13.75, 4.09], [13.87, 7.65, 12.15], [4.44, 3.46, 1.42], [1.22, 7.32, 0.31], [12.0, 5.56, 14.44], [13.54, 5.69, 3.7], [6.59, 0.41, 6.22], [3.49, 13.69, 5.25], [3.35, 9.04, 12.29], [8.89, 13.56, 3.82], [12.86, 3.69, 6.47], [2.33, 9.58, 3.2], [8.29, 9.49, 8.91], [10.15, 1.45, 6.16], [6.95, 9.11, 12.08], [8.14, 5.07, 0.2], [6.5, 13.49, 13.19], [12.02, 0.59, 9.68], [10.34, 14.08, 13.15], [13.17, 11.12, 1.69], [9.5, 12.94, 8.66], [11.6, 10.26, 6.98], [2.2, 5.62, 11.51], [7.73, 2.82, 3.63], [1.85, 11.04, 0.13], [9.99, 10.49, 12.33], [13.17, 11.63, 12.9], [5.49, 10.73, 0.64], [2.59, 3.19, 8.88], [1.85, 10.83, 6.64], [0.27, 7.83, 8.74], [4.76, 7.33, 1.09]], "Te": [[2.37, 12.57, 2.21], [14.37, 2.35, 11.35], [9.41, 5.3, 6.01], [8.02, 2.53, 0.24], [4.13, 0.02, 10.85], [6.96, 14.0, 2.26], [1.54, 0.96, 5.3], [6.5, 5.43, 11.49], [5.99, 11.37, 5.92], [10.93, 4.56, 11.74], [3.6, 0.2, 1.08], [11.23, 7.85, 9.53], [3.32, 3.07, 5.3], [4.29, 8.75, 8.96], [2.34, 6.95, 5.74], [6.92, 9.92, 3.77], [0.51, 2.92, 2.12], [9.8, 3.88, 9.24], [1.2, 13.59, 9.04], [5.49, 5.82, 4.6], [13.3, 8.1, 2.65], [4.24, 11.57, 9.59], [9.4, 8.09, 1.53]]}}, "density": {"method": "The volume that VASP's r²SCAN+rVV10 gave after the learned potential's quench.", "known_error": "It was about 4% under the measured density in 32 chalcogenide glasses and films.", "g_per_cm3": 4.83}, "thermal_conductivity": {"method": "Calculated by the harmonic theory of Allen and Feldman, in r²SCAN+rVV10 without spin, by our plane-wave PAW DFT code. That relaxed the cell's atoms again at its volume, to 0.003 eV/Å, and found its force constants by perturbation theory, at 300 eV and Γ. They were interpolated to 4×4×4 wavevectors, with the long-ranged forces of the Born charges. A mode's diffusivity sums its couplings to the others by the heat flux, and we gave that sum's delta function a Gaussian's standard deviation of 0.35 meV, which is four spacings of the lower half of the modes. The modes have Bose–Einstein statistics, and the structure is frozen at every temperature. Anharmonicity, the long free paths of sound waves, any electrons' heat and a film's interfaces are left out.", "known_error": "It usually reads low, and it failed its check on changes. For about 35 chalcogenide glasses and films at room temperature, it gave a median of about 0.75 of the measured value, and 0.6 to 1.15 for eight in ten. Most bulk selenides read about 0.7, as did Ge₂Sb₂Te₅, the best-measured film, while one laboratory's films and two Te-rich glasses mostly read high. It followed the changes among bulk Ge–Ga–Se glasses, but among like tellurides it did worse than assuming none. Other temperatures are unchecked, and many such glasses soften or crystallise below 600 K.", "at_300_k_w_per_m_k": 0.14, "along_x_y_and_z_at_300_k_w_per_m_k": [0.143, 0.134, 0.144], "by_temperature_w_per_m_k": {"100 K": 0.129, "150 K": 0.135, "200 K": 0.138, "250 K": 0.139, "300 K": 0.14, "400 K": 0.141, "500 K": 0.141, "600 K": 0.141}}, "dielectric_response": {"method": "Perturbation theory in r²SCAN+rVV10 by our DFT code, on one shifted k-point, with the ions' part from the harmonic modes at Γ. One soft mode can dominate that part in a cell.", "known_error": "These weren't checked against measurements, and defect levels in a quenched cell's gap can inflate them. In 99 chalcogenide cells the electronic constant was a median 6% above that of a method in VASP, and the static one 9%. In this cell, the program warned that the k-points may be too few for this response.", "electronic_dielectric_constant": 11.3, "static_dielectric_constant": 16.3, "mean_born_charges_e": {"As": 1.29, "Se": -1.23, "Te": -0.49}}, "run_times": ["r²SCAN+rVV10 relaxation, perturbation theory with a field and Allen–Feldman sums in our DFT code (100 atoms): 1,120 s on 16 vCPUs (AMD EPYC)."]}